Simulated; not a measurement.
{"formula": "BaAg2Te2", "space_group": "I4/mmm", "property": "effective masses", "method": {"name": "r²SCAN+rVV10 without spin–orbit coupling or phonons, as the bare bands' conductivity masses, averaged over each edge's carriers at 300 K", "program": "The DFT code and BoltzTraP2 26.3.1", "known_error": "In our tests against HSE06 with spin–orbit coupling, r²SCAN's mean masses were 8% off for the electrons of 12 semiconductors and 13% off for the holes of nine, which were mostly too light."}, "notes": ["A carrier's mass is the harmonic mean over directions.", "The distance to the next band is the least at one k-point, among the states within 0.1 eV of the edge.", "Spin–orbit coupling on its heavy atoms can change the masses markedly.", "Coordinates of k are in the reciprocal axes of the conventional cell.", "The remaining notes are on the crystal's structure and ground state.", "r²SCAN+rVV10 puts Cu's and Ag's filled d levels too high, so such a compound's gap is typically 0.6 to 1.1 eV too narrow, and can close.", "With spin–orbit coupling a gap in r²SCAN+rVV10 is usually too narrow, so it needn't be nearer the real one than the gap without."], "caution": "Some of these results are doubtful; see the notes after them.", "values": {"electron_mass_mₑ": 0.33, "electron_masses_by_direction_mₑ": {"in the ab plane": 0.25, "along c": 0.9}, "electron_density_of_states_mass_mₑ": 0.74, "effective_density_of_conduction_states_at_300_K_per_cm3": 1.6e+19, "conduction_bottom_at": "Γ", "distance_to_the_next_conduction_band_eV": 0.52, "hole_mass_mₑ": 0.75, "hole_masses_by_direction_mₑ": {"in the ab plane": 1.2, "along c": 0.43}, "hole_density_of_states_mass_mₑ": 4.2, "effective_density_of_valence_states_at_300_K_per_cm3": 2.2e+20, "valence_top_at": "near k = (0.33, 0, 1)", "distance_to_the_next_valence_band_eV": 0.0}, "structure": {"cell": {"a": 4.38, "c": 15.012}, "sites": [["Ag", "4d", 0, 0.5, 0.25], ["Ba", "2a", 0, 0, 0], ["Te", "4e", 0, 0, 0.3756]], "relaxed_in": "r²SCAN+rVV10", "starting_structure": "a calculated one from the Alexandria database"}, "ground_state": {"method": "r²SCAN+rVV10", "program": "dft", "energy_above_hull_meV_per_atom": 29, "magnetic_order": "none"}, "notes_on_the_results": {"notes": ["HSE06 puts the valence top at Γ, so the holes' masses may differ from these.", "With spin–orbit coupling the valence top is at Γ, so the holes' masses may differ from these.", "The remaining notes are on the crystal's structure and ground state.", "The crystal lies 29 meV per atom above another structure of this formula, one from the Materials Project in space group Pnma."]}, "run_times": {"this_property": ["r²SCAN+rVV10 single point with band energies, 2 runs (5 atoms, 64 k-points): 9 s (bands at 48 k-points) and 19 s (bands at 190 k-points) on 4 vCPUs (AMD EPYC).", "r²SCAN+rVV10 single point with band energies, 4 runs (5 atoms, 64 k-points): from 9 s (bands at 238 k-points) to 13 s (bands at 251 k-points) on 16 vCPUs (AMD EPYC), summing to 46 s.", "BoltzTraP2, band interpolation and Boltzmann transport (5 atoms, 4 bands, 695 irreducible k-points): 30 s on 4 vCPUs (AMD EPYC).", "Together these used 16 vCPU-minutes."]}}